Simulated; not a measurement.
{"formula": "V2Mo3Ru", "space_group": "I4_1/amd", "property": "Mössbauer parameters", "of": {"nucleus": "99Ru"}, "method": {"name": "r²SCAN", "program": "dft", "known_error": "In our tests its isomer shifts missed 11 measured ones by 0.06 mm/s on average, of a range of 1.9."}, "notes": ["The parameters are for atoms at rest. Velocities are for the γ ray of 89.4 keV. The coupling is eQVzz, for the excited level's tabulated quadrupole moment Q of +231 mb (Stone, IAEA, INDC(NDS)-0833, 2021).", "The isomer shift is against Ru metal, from the density at the nucleus by a straight line that is fitted to the measured shifts of 11 sites. Four of those are complex ions, which we calculated in salts of our own choice. We haven't compared this nucleus's calculated couplings with measured ones."], "values": {"sites": {"Ru": {"isomer_shift_mm_per_s": 0.11, "quadrupole_coupling_mm_per_s": 0.23, "Vzz_1e21_V_per_m2": 3.0, "asymmetry": 0, "Vzz_axis": "along c"}}}, "structure": {"origin_choice": 2, "cell": {"a": 4.332, "c": 18.495}, "sites": [["V", "8e", 0, 0.25, 0.0414], ["Mo", "4a", 0, 0.75, 0.125], ["Mo", "8e", 0, 0.25, 0.2098], ["Ru", "4b", 0, 0.25, 0.375]], "relaxed_in": "r²SCAN", "starting_structure": "a calculated one from the Alexandria database"}, "ground_state": {"method": "r²SCAN", "program": "dft", "energy_above_hull_meV_per_atom": 81, "magnetic_order": "none"}, "notes_on_the_results": {"notes": ["By Löwdin's projections, Ru's d orbitals hold 7.23 electrons, and dxy + dx²−y² − (dxz + dyz)/2 − dz² is +0.06, with z along the axis of Vzz. These counts move charge from anions to cations, so they compare only between sites with like neighbours, and to about 0.03 electron. A positive imbalance makes Vzz more positive, but uneven p orbitals, which aren't counted, often outweigh it."]}, "run_times": {"this_property": ["r²SCAN single point with electric field gradients (12 atoms, 1,125 k-points): 22 s on 16 vCPUs (Intel Xeon).", "r²SCAN single point with electric field gradients (12 atoms, 512 k-points): 23 s on 4 vCPUs (Intel Xeon).", "r²SCAN single point (12 atoms, 512 k-points): 34 s on 4 vCPUs (Intel Xeon).", "Together these used 9.7 vCPU-minutes."]}}